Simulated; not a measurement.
{"material": "amorphous SiO₂/largely crystalline HfO₂ with an oxide layer of 75% Ac and 25% Gd", "family": "dipole layers between amorphous silica and largely crystalline hafnia", "design": {"dopant": "Gd", "codopant": "Ac", "share": 75}, "added_cations_1e14_per_cm2": {"Ac": 5.44, "Gd": 1.81}, "method": "Learned potentials made this structure. NEP89 quenched the two films, and PET-MAD relaxed them, and then, with every mass set to 25 u, melted the middle of the stack at 5000 K, held it at 3200 K for 4.5 ps, cooled it to 1400 K in 9 ps and then to 100 K, and relaxed it. r²SCAN in VASP at 420 eV (PAW, Γ point, dipole correction) then relaxed it for up to 12 steps, towards 0.12 eV/Å. Atoms tagged 0 stayed where the potentials put them, and those tagged 2 moved as one body. A threshold shift is the vacuum step of a blank, which is the same stack with a layer of HfO₂, less this stack's. The learned potential is poor for open 4f shells, so it melted Y in place of Gd, and only the DFT relaxation tells the two apart. There Gd is trivalent, with its 4f electrons held in the core, so their levels are left out of the gap. Our DFT code has no PAW file of Eu, Gd or Yb with 4f in the core, so VASP calculated these cells. The undoped ones are our DFT code's.", "check_against_measurements": "This method missed its check: for six elements, differences between mean shifts were 0.32 V off, where 0.25 was allowed and predicting no change gives 0.44. That supports a large change's direction, and not its size. The other quantities are unchecked. No measured shift was compared for Ac. Measured with Gd alone, in other stacks: about −0.35 V from a cap of unknown dose, though +0.11 V without the gate's silicon overlayer (Caraveo-Frescas et al., Applied Physics Letters, 2012).", "limits": "There is no silicon channel, gate metal or fixed charge, and the layer was put at the interface by hand. The potentials have no explicit long-range electrostatics. PET-MAD's energies favour large dipoles more than r²SCAN's do, so it probably exaggerates differences between layers. The slab's free faces can set its gap. The melt's height is fixed by an assumed volume for each oxide, which the added thickness mostly repeats.", "note": "This is one small glass. Its step scatters from glass to glass by 0.6 to 1.2 V, depending on the layer, so only the mean of many is a prediction. A state's shares are of its weight inside VASP's PAW spheres, and another division would give other shares.", "zero_of_the_shifts": "The blank only adds HfO₂ to HfO₂, which should shift nothing, yet its vacuum step lies 0.26 ± 0.05 V from that of the stack with no layer, for an unknown cause. So the zero of these shifts is unsure by about that much, and those from the blank were mostly more negative than the measured ones.", "threshold_shift_of_all_cells_V": {"mean": -0.62, "standard_error": 0.065, "cells": 128, "mean_from_the_stack_with_no_layer": -0.355}, "r2SCAN": {"vacuum_step_hafnia_less_silica_eV": -0.689, "slab_gap_eV": 3.551, "highest_filled_state_shares": {"Si": 0.01, "O": 0.9, "Hf": 0.0, "Ac": 0.03, "Gd": 0.07}, "lowest_empty_state_shares": {"Si": 0.43, "O": 0.56, "Hf": 0.0, "Ac": 0.01, "Gd": 0.0}, "threshold_shift_V": -1.403, "largest_force_left_eV_per_angstrom": 0.084, "dopants": {"Ac": {"effective_coordination_number": 5.87, "oxygen_bond_angstrom": 2.555, "share_of_its_oxygens_on_Si": 0.41, "share_of_its_oxygens_on_Hf": 0.67}, "Gd": {"effective_coordination_number": 5.46, "oxygen_bond_angstrom": 2.29, "share_of_its_oxygens_on_Si": 0.38, "share_of_its_oxygens_on_Hf": 0.54}}, "Si_O_Si_bridges": 41, "oxygens_on_one_Si": 13, "O_O_bonds": 0}, "structure_from_the_learned_potentials": {"cell_angstrom": [10.5, 10.5, 30.0], "elements": "Si O Si Si Si O O O O Si O O Si O O O O O Si O O Si O O Si Si O Si O Si O O O O Si O O Si O Si O O O Si Si O Si Si Si O Si O O O Si O O O O O O O O Si O O O O O Si O O O Hf Hf Hf Hf Hf Hf O Hf O Hf O O O O O Hf Hf O O O O Hf O O O Hf O O O O O Hf O O O O Hf Hf Hf Hf O O O O O O O O Hf O Hf O O O Hf O O O O Hf O O O O Hf O Hf O O Hf O Ac O O Ac O Ac Ac Ac Gd O O Ac Gd O O O O O O O", "tags": "11110110001110111110001100100110001001000111100100111100011001000011011112122121111121212221122221111212121121221211221111211221112211222222122211111111111111111111", "positions_angstrom": [[1.394, 5.763, 15.008], [7.176, 9.782, 12.591], [8.148, 8.545, 12.103], [2.17, 7.026, 9.501], [8.864, 7.868, 6.46], [0.45, 2.449, 12.023], [1.038, 5.83, 9.58], [5.533, 2.681, 6.798], [7.373, 4.471, 6.158], [2.384, 2.802, 9.013], [3.543, 9.643, 10.049], [7.105, 6.107, 9.554], [5.347, 4.056, 11.529], [10.433, 10.126, 8.689], [7.616, 7.334, 13.076], [9.469, 1.448, 9.944], [1.622, 7.094, 14.007], [2.02, 1.65, 10.113], [7.238, 7.716, 9.26], [9.747, 3.645, 5.509], [7.304, 3.575, 8.602], [9.928, 2.061, 5.889], [6.917, 3.803, 11.138], [0.724, 3.4, 9.399], [4.35, 5.27, 8.918], [6.373, 3.944, 7.308], [2.407, 7.584, 10.999], [0.784, 9.171, 7.677], [3.167, 4.187, 8.799], [5.768, 4.355, 14.352], [5.699, 5.59, 15.402], [6.188, 0.344, 5.779], [8.029, 0.079, 7.624], [1.421, 7.861, 8.362], [10.352, 4.816, 9.207], [2.064, 2.247, 7.55], [4.922, 0.519, 8.132], [5.704, 10.353, 12.282], [10.311, 8.581, 6.54], [8.949, 4.845, 6.291], [3.718, 6.763, 8.997], [4.662, 3.198, 14.728], [1.984, 6.13, 16.481], [7.601, 4.578, 9.903], [5.041, 10.019, 9.446], [1.906, 10.106, 6.993], [2.13, 1.106, 6.417], [0.372, 2.093, 10.515], [5.07, 1.144, 6.632], [5.334, 5.141, 7.649], [1.879, 8.747, 14.184], [9.658, 8.761, 12.51], [5.711, 0.328, 10.703], [5.886, 8.649, 9.061], [7.746, 10.481, 6.019], [3.649, 1.097, 5.833], [9.071, 6.394, 5.786], [4.909, 5.098, 10.383], [4.661, 9.008, 12.27], [9.815, 1.931, 7.518], [0.899, 1.515, 5.418], [0.471, 9.098, 14.943], [9.45, 4.824, 7.848], [9.256, 0.728, 8.457], [8.181, 7.773, 7.946], [7.981, 8.925, 5.579], [7.169, 3.556, 14.605], [5.355, 0.801, 13.537], [8.751, 1.072, 5.302], [3.184, 8.928, 11.506], [8.001, 8.372, 10.497], [9.184, 4.7, 10.305], [1.705, 8.975, 20.549], [7.134, 9.102, 24.269], [5.457, 7.429, 18.812], [8.884, 6.518, 23.17], [5.382, 1.266, 23.168], [3.805, 4.98, 20.5], [5.382, 6.515, 23.171], [7.404, 1.177, 19.045], [7.054, 5.052, 20.61], [6.058, 3.113, 17.103], [6.262, 1.711, 15.4], [7.225, 6.146, 18.855], [1.881, 10.397, 24.639], [8.84, 6.34, 21.069], [0.137, 5.109, 22.691], [1.919, 5.843, 20.854], [0.133, 9.104, 24.27], [1.882, 6.516, 23.175], [0.129, 10.358, 22.686], [1.832, 1.036, 20.991], [3.197, 9.083, 15.07], [3.631, 10.353, 22.684], [0.133, 3.852, 24.272], [7.134, 2.379, 22.88], [1.88, 2.702, 24.695], [8.662, 3.919, 20.272], [8.749, 7.657, 19.434], [5.622, 3.746, 20.337], [5.4, 6.311, 21.01], [8.884, 7.953, 24.697], [0.1, 0.948, 18.892], [5.382, 10.394, 24.64], [7.297, 10.349, 20.585], [0.134, 7.635, 22.88], [3.334, 3.434, 19.326], [0.546, 3.411, 19.622], [8.881, 10.395, 24.645], [3.449, 10.111, 20.63], [8.884, 1.267, 23.17], [3.633, 9.102, 24.268], [0.085, 10.102, 20.506], [1.882, 7.956, 24.698], [8.092, 7.384, 15.895], [6.967, 8.775, 19.328], [7.135, 10.352, 22.684], [3.632, 7.628, 22.883], [3.978, 5.949, 18.759], [4.107, 8.544, 19.688], [4.956, 0.722, 16.537], [3.0, 0.31, 16.274], [0.132, 2.386, 22.877], [1.933, 2.01, 19.029], [1.761, 9.888, 17.419], [7.134, 7.629, 22.881], [8.88, 5.144, 24.642], [9.126, 2.318, 19.176], [8.97, 1.072, 21.036], [10.063, 8.93, 18.698], [5.383, 2.702, 24.694], [3.629, 5.101, 22.688], [0.029, 5.099, 20.495], [5.406, 0.636, 20.946], [7.13, 5.103, 22.686], [3.632, 2.379, 22.881], [5.381, 5.144, 24.644], [3.631, 3.851, 24.272], [8.884, 2.703, 24.698], [1.88, 1.268, 23.166], [5.076, 7.886, 17.031], [5.383, 7.954, 24.695], [7.133, 3.85, 24.27], [1.882, 5.145, 24.651], [3.693, 4.354, 16.748], [4.29, 2.89, 11.598], [2.166, 9.438, 12.682], [8.169, 4.929, 16.504], [3.553, 0.734, 18.997], [10.051, 0.393, 16.29], [2.582, 2.446, 13.235], [6.015, 8.094, 14.939], [5.367, 2.001, 18.845], [8.905, 9.005, 20.96], [10.28, 5.539, 15.073], [1.845, 7.723, 18.337], [9.567, 7.475, 14.259], [2.378, 2.251, 17.112], [10.229, 6.245, 18.894], [9.183, 2.825, 17.301], [5.424, 4.937, 12.896], [1.739, 1.006, 14.918], [2.227, 4.481, 14.521], [7.793, 0.523, 15.566]]}, "structure_after_r2SCAN": {"cell_angstrom": [10.5, 10.5, 30.0], "elements": "Si O Si Si Si O O O O Si O O Si O O O O O Si O O Si O O Si Si O Si O Si O O O O Si O O Si O Si O O O Si Si O Si Si Si O Si O O O Si O O O O O O O O Si O O O O O Si O O O Hf Hf Hf Hf Hf Hf O Hf O Hf O O O O O Hf Hf O O O O Hf O O O Hf O O O O O Hf O O O O Hf Hf Hf Hf O O O O O O O O Hf O Hf O O O Hf O O O O Hf O O O O Hf O Hf O O Hf O Ac O O Ac O Ac Ac Ac Gd O O Ac Gd O O O O O O O", "tags": "11110110001110111110001100100110001001000111100100111100011001000011011112122121111121212221122221111212121121221211221111211221112211222222122211111111111111111111", "positions_angstrom": [[1.597, 5.615, 14.97], [7.325, 9.685, 12.583], [8.276, 8.439, 12.077], [2.172, 7.024, 9.502], [8.864, 7.868, 6.46], [0.441, 2.405, 12.043], [1.043, 5.829, 9.578], [5.533, 2.681, 6.798], [7.373, 4.471, 6.158], [2.384, 2.802, 9.013], [3.597, 9.655, 10.063], [7.111, 6.096, 9.541], [5.338, 3.975, 11.466], [10.433, 10.126, 8.689], [7.724, 7.213, 13.007], [9.455, 1.453, 9.936], [1.83, 6.961, 13.978], [1.994, 1.633, 10.096], [7.247, 7.702, 9.26], [9.747, 3.645, 5.509], [7.304, 3.575, 8.602], [9.928, 2.061, 5.889], [6.926, 3.781, 11.126], [0.719, 3.401, 9.405], [4.35, 5.27, 8.918], [6.373, 3.944, 7.308], [2.453, 7.574, 10.99], [0.784, 9.171, 7.677], [3.167, 4.187, 8.799], [5.804, 4.156, 14.308], [5.735, 5.364, 15.388], [6.188, 0.344, 5.779], [8.029, 0.079, 7.624], [1.421, 7.861, 8.362], [10.353, 4.816, 9.215], [2.064, 2.247, 7.55], [4.922, 0.519, 8.132], [5.858, 10.24, 12.251], [10.311, 8.581, 6.54], [8.949, 4.845, 6.291], [3.718, 6.763, 8.997], [4.754, 2.963, 14.728], [2.211, 5.973, 16.439], [7.606, 4.573, 9.91], [5.09, 10.008, 9.438], [1.906, 10.106, 6.993], [2.13, 1.106, 6.417], [0.364, 2.08, 10.529], [5.07, 1.144, 6.632], [5.334, 5.141, 7.649], [2.054, 8.616, 14.188], [9.806, 8.599, 12.425], [5.843, 0.255, 10.678], [5.901, 8.629, 9.015], [7.746, 10.481, 6.019], [3.649, 1.097, 5.833], [9.071, 6.394, 5.786], [4.93, 5.099, 10.376], [4.802, 8.903, 12.192], [9.815, 1.931, 7.518], [0.899, 1.515, 5.418], [0.64, 8.962, 14.917], [9.45, 4.824, 7.848], [9.256, 0.728, 8.457], [8.181, 7.773, 7.946], [7.981, 8.925, 5.579], [7.245, 3.407, 14.43], [5.488, 0.697, 13.488], [8.751, 1.072, 5.302], [3.291, 8.881, 11.504], [8.043, 8.348, 10.47], [9.187, 4.693, 10.308], [2.112, 8.763, 20.575], [7.534, 8.785, 24.3], [5.836, 7.191, 18.842], [9.284, 6.201, 23.201], [5.782, 0.949, 23.199], [4.203, 4.718, 20.508], [5.782, 6.198, 23.202], [7.803, 0.93, 19.101], [7.449, 4.793, 20.635], [6.368, 2.915, 17.004], [6.476, 1.549, 15.295], [7.602, 5.892, 18.89], [2.281, 10.08, 24.67], [9.224, 6.079, 21.121], [0.537, 4.792, 22.722], [2.322, 5.554, 20.927], [0.533, 8.788, 24.301], [2.282, 6.199, 23.206], [0.53, 10.042, 22.717], [2.23, 0.782, 21.05], [3.414, 8.904, 15.035], [4.031, 10.037, 22.715], [0.533, 3.535, 24.303], [7.534, 2.062, 22.911], [2.28, 2.386, 24.726], [9.062, 3.658, 20.405], [9.145, 7.397, 19.502], [6.031, 3.511, 20.266], [5.802, 6.02, 21.069], [9.284, 7.636, 24.728], [0.462, 0.708, 18.947], [5.782, 10.078, 24.671], [7.68, 10.088, 20.608], [0.534, 7.318, 22.911], [3.673, 3.181, 19.369], [0.92, 3.148, 19.676], [9.281, 10.078, 24.675], [3.859, 9.862, 20.661], [9.284, 0.95, 23.2], [4.033, 8.785, 24.299], [0.459, 9.83, 20.53], [2.283, 7.639, 24.729], [8.184, 7.077, 15.835], [7.361, 8.512, 19.373], [7.535, 10.035, 22.715], [4.032, 7.311, 22.913], [4.359, 5.703, 18.798], [4.546, 8.276, 19.811], [5.265, 0.508, 16.5], [3.301, 0.128, 16.262], [0.532, 2.07, 22.908], [2.301, 1.735, 19.107], [2.09, 9.69, 17.397], [7.534, 7.312, 22.912], [9.28, 4.828, 24.672], [9.521, 2.091, 19.272], [9.36, 0.792, 21.09], [10.467, 8.671, 18.808], [5.783, 2.386, 24.725], [4.029, 4.785, 22.719], [0.424, 4.837, 20.539], [5.803, 0.363, 21.007], [7.53, 4.786, 22.717], [4.032, 2.062, 22.912], [5.781, 4.827, 24.675], [4.032, 3.534, 24.302], [9.284, 2.386, 24.728], [2.28, 0.951, 23.197], [5.289, 7.73, 17.13], [5.783, 7.637, 24.726], [7.533, 3.534, 24.3], [2.283, 4.829, 24.682], [3.84, 4.138, 16.768], [4.313, 2.777, 11.372], [2.321, 9.387, 12.711], [8.325, 4.648, 16.433], [3.924, 0.468, 19.026], [10.386, 0.41, 16.265], [2.693, 2.285, 13.158], [6.068, 7.821, 14.914], [5.755, 1.742, 18.758], [9.283, 8.74, 21.015], [10.484, 5.381, 15.039], [2.243, 7.516, 18.368], [9.696, 7.321, 14.253], [2.636, 1.976, 17.177], [10.648, 6.014, 18.991], [9.499, 2.657, 17.424], [5.334, 4.761, 12.887], [2.026, 0.841, 14.926], [2.4, 4.318, 14.472], [8.102, 0.559, 15.474]]}, "run_times": ["melt and quench of 2 cells with the learned potential PET-MAD, 64 runs (164 atoms): 2,941 to 5,178 s each on 4 vCPUs (AMD EPYC, Intel Xeon).", "r²SCAN relaxation in VASP, 128 runs (164 atoms): 1,108 to 4,688 s each on 16 vCPUs (AMD EPYC, Intel Xeon).", "HSE06 single point in VASP, 4 runs (164 atoms): 1,620 to 2,258 s each on 16 vCPUs (AMD EPYC, Intel Xeon)."]}